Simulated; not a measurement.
{"formula": "Sc2CuIn8", "space_group": "P4/mmm", "property": "barrier to an atom's migration", "of": {"atom": "In", "mechanism": "interstitial", "path": "the easiest that leads in all three directions"}, "method": {"name": "r²SCAN in a supercell, on paths from nudged elastic bands in the learned potential PET-MAD", "program": "The DFT code, with UPET 0.3.1 and ASE 3.30 for the paths", "known_error": ""}, "notes": ["The barrier is the least energy, above the lowest form of one isolated interstitial, at which the hops that were found join into one network in three directions. The energy to make the interstitial, its binding to other defects, and zero-point motion are left out.", "The supercell has 88 atoms and repeats every 12.9 Å, with the crystal's lattice held. The interstitial is neutral, since the crystal is a metal.", "The potential's own figures and the hops' lengths come from structures that the learned potential PET-MAD relaxed and DFT didn't. The potential was trained on r²SCAN.", "An element's sites are numbered in the order in which the structure lists them.", "The search follows a limited number of forms and hops, and can miss a lower path.", "Fixed settings of the search for hops, unless a run says otherwise: BFGS relaxes the defect's forms to 0.015 eV/Å or for 150 steps, whichever comes first. Each hop is first relaxed halfway along, in up to 5 of the roomiest ways past the atoms in between. Only hops that may bear on a barrier, and a few more, get a band, by one of those ways. Another way gets one only if its middle lies below that band's top, so a lower way can be missed. A band starts with 5 to 9 images between its ends, and has springs of 1 eV/Å² and the improved tangent. FIRE moves it to 0.3 eV/Å or for 25 steps, and then, with its top image climbing and looser limits for the others, to 0.04 eV/Å or for 80 steps. A band that passes a resting place is split there. A top image that hasn't settled is then moved on its own, by BFGS. A hop is given up if its ends relax to other places, if over 0.12 eV/Å is left on its top image, or if an atom jumps over 2.2 Å between images. In a larger cell BFGS relaxes each form and saddle to 0.01 eV/Å or for 110 steps, with a saddle kept from moving along its unstable mode, or along its band if none is found. It counts as lost there if its fastest atom's distance to one of its 4 nearest neighbours changes by over 0.3 Å. Any band still running 120 minutes into the search is stopped, and so is any relaxation at 180 minutes.", "Fixed settings of the denser bands in PET-MAD: up to 12 hops that still have no saddle, and may decide the easiest path or the barrier that was asked for, get such bands from two starts, and keep the lower. Those have 7 to 35 images between their ends, whatever number the run has set, and springs of 5 eV/Å². FIRE moves them whole for up to 250 steps, and only then do their top images climb, by BFGS. They are given up 220 minutes into the search, and in this potential the search's other two limits on time are 180 minutes longer than usual.", "Fixed settings of DFT's correction of a hop: it takes up to 10 quasi-Newton steps, which start from the potential's force constants and move no atom over 0.2 Å. They end once the next is predicted to change the energy by under 0.02 eV, or 0.06 after the last that is allowed, and that change is added. A saddle whose first forces reach 0.15 eV/Å (rms) is also tested by a step off it, if any step is left."], "values": {"barrier_in_all_three_directions_eV": 1.39, "hops_calculated_in_DFT": [{"between": "form C and form D", "length_Å": 0.92, "direction": "in the ac plane", "saddle_above_the_lowest_form_eV": 1.39}, {"between": "form A and form D", "atoms_move_by_Å": [3.22, 1.8, 1.07], "saddle_above_the_lowest_form_eV": 1.39}], "energy_above_the_lowest_form_eV": {"form A": 0.0, "form C": 1.38, "form D": 1.39}, "by_the_learned_potential_alone": {"barrier_in_all_three_directions_without_size_correction_eV": 1.46, "energies_along_the_limiting_hop_without_size_correction_eV": [0.0, 0.35, 0.57, 0.36, 0.0, 0.33, 1.12, 1.44, 1.46]}}, "structure": {"cell": {"a": 4.561, "c": 11.764}, "sites": [["Sc", "2g", 0, 0, 0.3151], ["Cu", "1a", 0, 0, 0], ["In", "2e", 0, 0.5, 0.5], ["In", "2h", 0.5, 0.5, 0.3098], ["In", "4i", 0, 0.5, 0.1281]], "relaxed_in": "r²SCAN", "starting_structure": "a calculated one from the Alexandria database"}, "ground_state": {"method": "r²SCAN", "program": "dft", "energy_above_hull_meV_per_atom": 25, "magnetic_order": "none"}, "notes_on_the_results": {"notes": ["As the potential relaxes it in this supercell, without DFT, the interstitial can rest in several forms. Form A is at (0.50, 0.50, 0.00), with 8 In at 2.95 Å and 4 Cu at 3.24 Å. Form B, which is 1.42 eV higher, is a pair of In atoms 2.58 Å apart, in place of one on a site of In1. Form C, which is 1.45 eV higher, is a pair of In atoms 2.66 Å apart, in place of one on a site of In1. Form D, which is 1.47 eV higher, is spread out, with 3 In atoms off their sites in place of 2, whose sites span 3.19 Å. Form E is 1.51 eV higher.", "For the interstitial, DFT's energy is that of a structure which the potential relaxed and DFT didn't, since DFT's forces on it were already small.", "The barrier isn't corrected for the strain between the defect and its periodic copies, which is often worth 0.1 eV. The potential's correction, from a cell of 176 atoms (14.9 Å), wasn't applied, since not every form and saddle could be followed into that cell. The potential's own barrier is about the same in both cells, at 1.46 and 1.47 eV.", "In the potential the limiting hop only rises, with no saddle, so its top is the interstitial at its upper end.", "On the potential's interstitial and saddle, r²SCAN found forces of 0.03 eV/Å (rms). Relaxing the saddle in r²SCAN moved atoms by up to 0.08 Å. That took 1 step for the saddle.", "Of 40 candidate hops, the potential has a finished band for 16. The search dropped 9 of the 40 beforehand, for lying over about 5 eV halfway or for sliding to another resting place. With no correction for the cell's size, it has the limiting hop's top at 1.46 eV. The lowest hops that this calculation left to the potential are one from form C to form C, in which the interstitial only turns in place, 2 atoms moving by 1.19 and 0.83 Å, with its top at 1.46 eV; one from form C to form D, in which 4 atoms move, but not in step, by 2.34, 1.14, 1.07 and 0.92 Å, at 1.46 eV; one from form C to form D, in which 3 atoms move together, by 1.26, 0.92 and 0.81 Å, at 1.46 eV. Those with no finished band include one from form C to form D, in which 4 atoms move, by 2.57, 1.59, 1.14 and 0.92 Å, whose roughly relaxed middle lies at 1.07 eV (though its saddle is probably over 1.47).", "The easiest path, which crosses the crystal in the ab plane, takes 0.49 eV with a size correction, by a calculation that rests partly on structures which only the potential relaxed.", "In the supercell the potential has 0.57 eV for the saddle that limits its own easiest path, and on the same structures, with no atom moved, a second potential, PET-OMat, has 0.70 eV."]}, "run_times": {"this_property": ["The learned potential PET-MAD, relaxations and nudged elastic bands for an interstitial's hops, then single points of the smaller cell in PET-OMat (89 atoms, at least 16 paths, minima and saddles relaxed again with 177 atoms): 1.8 h on 16 vCPUs (Intel Xeon).", "The learned potential PET-MAD, finite-difference Hessian to precondition DFT's steps, 5 runs (89 atoms): 75 to 91 s each on 4 vCPUs (AMD EPYC), summing to 6.9 min.", "r²SCAN single point, 9 runs (89 atoms, 32 k-points): 34 s to 3.8 min each on 16 vCPUs, summing to 22 min.", "Together these used 36 vCPU-hours."]}}